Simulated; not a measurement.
{"formula": "C14H16N2O8Zn", "space_group": "P-1", "property": "effective masses", "method": {"name": "r²SCAN+rVV10 without spin–orbit coupling or phonons, as the bare bands' conductivity masses, averaged over each edge's carriers at 300 K", "program": "The DFT code and BoltzTraP2 26.3.1", "known_error": "In our tests against HSE06 with spin–orbit coupling, r²SCAN's mean masses were 8% off for the electrons of 12 semiconductors and 13% off for the holes of nine, which were mostly too light."}, "notes": ["A carrier's mass is the harmonic mean over directions.", "The distance to the next band is the least at one k-point, among the states within 0.1 eV of the edge.", "Values are capped at 50 mₑ. A heavier mass is only rough, and the interpolation's noise can make it far too light.", "Coordinates of k are in the reciprocal axes of the conventional cell.", "The remaining notes are on the crystal's structure and ground state.", "The gap in r²SCAN+rVV10 is typically 20 to 30% too narrow, by our tests."], "caution": "Some of these results are doubtful; see the notes after them.", "values": {"electron_mass_mₑ": 2.1, "electron_masses_by_direction_mₑ": {"at 31° from the normal to the bc plane": 1.3, "along [101]": 1.6, "normal to the ac plane": "over 50"}, "electron_mass_within_layers_mₑ": 2.7, "electron_density_of_states_mass_mₑ": 3.7, "effective_density_of_conduction_states_at_300_K_per_cm3": 1.8e+20, "conduction_bottom_at": "zone-boundary point k = (0.5, 0, 0.5)", "distance_to_the_next_conduction_band_eV": 1.33, "hole_mass_mₑ": 1.2, "hole_masses_by_direction_mₑ": {"at 9° from [01−1]": 0.45, "at 25° from b": 4.6, "at 3° from the normal to the bc plane": 40}, "hole_mass_within_layers_mₑ": 0.81, "hole_density_of_states_mass_mₑ": 3.8, "effective_density_of_valence_states_at_300_K_per_cm3": 1.9e+20, "valence_top_at": "zone-boundary point k = (0.5, 0, 0)", "distance_to_the_next_valence_band_eV": 0.35}, "structure": {"cell": {"a": 5.315, "b": 7.014, "c": 9.787, "alpha": 88.05, "beta": 84.94, "gamma": 74.6}, "sites": [["N", "2i", 0.1411, 0.3222, 0.8315], ["H", "2i", 0.18, 0.8236, 0.4227], ["H", "2i", 0.2539, 0.0479, 0.4398], ["H", "2i", 0.2321, 0.5271, 0.098], ["H", "2i", 0.3473, 0.3842, 0.327], ["H", "2i", 0.3564, 0.794, 0.8485], ["H", "2i", 0.4363, 0.3058, 0.5163], ["H", "2i", 0.5134, 0.7945, 0.9825], ["H", "2i", 0.5146, 0.1797, 0.7547], ["Zn", "1a", 0, 0, 0], ["C", "2i", 0.0322, 0.4687, 0.57], ["C", "2i", 0.0403, 0.944, 0.6955], ["C", "2i", 0.09, 0.9816, 0.4351], ["C", "2i", 0.0959, 0.5539, 0.1883], ["C", "2i", 0.1528, 0.4797, 0.3169], ["C", "2i", 0.2803, 0.3504, 0.5972], ["C", "2i", 0.331, 0.2786, 0.7273], ["O", "2i", 0.1042, 1.0025, 0.1943], ["O", "2i", 0.1836, 0.2372, 0.9523], ["O", "2i", 0.2728, 0.8404, 0.6887], ["O", "2i", 0.3487, 0.782, 0.9503]], "relaxed_in": "r²SCAN+rVV10", "starting_structure": "a measured one from the Crystallography Open Database"}, "ground_state": {"method": "r²SCAN+rVV10", "program": "dft", "energy_above_hull_meV_per_atom": 235, "magnetic_order": "none"}, "notes_on_the_results": {"notes": ["Electrons, whose edge lies at the zone-boundary point k = (0.5, 0, 0.5): 1.30 mₑ at 31° from the normal to the bc plane, 1.55 along [101] and 57 normal to the ac plane, with a harmonic mean of 2.10. Within the layers the mass runs from 1.49 mₑ at 2° from c to 16.8 along b, with a harmonic mean of 2.74. Their density-of-states mass, with all bands and valleys, is 3.68 mₑ. At the edge's own wavevector, the next band lies 1.49 eV higher. Among the states within 0.1 eV of the edge, that vertical distance falls to about 1.33 eV.", "HSE06 puts the valence top at Γ, so the holes' masses may differ from these.", "The remaining notes are on the crystal's structure and ground state.", "Its volume ends 6% smaller than in the measured structure from which it began. The calculation leaves out thermal and zero-point expansion."]}, "run_times": {"this_property": ["r²SCAN+rVV10 single point with band energies, 5 runs (41 atoms, 30 k-points): from 15 s (bands at 86 k-points) to 35 s (bands at 320 k-points) on 16 vCPUs (AMD EPYC), summing to 2.0 min.", "BoltzTraP2, band interpolation and Boltzmann transport (41 atoms, 3 bands, 615 irreducible k-points): 8 s on 4 vCPUs (AMD EPYC).", "Together these used 32 vCPU-minutes."]}}